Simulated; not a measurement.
{"formula": "SrRh2GeP", "space_group": "I4mm", "property": "orbital make-up of the electronic states", "method": {"name": "r²SCAN, with Löwdin's projections of the states", "program": "our DFT code", "known_error": "In our tests on 61 crystals, our DFT code and VASP agreed within 0.05 eV on a centre and 1 point on a share nine times in ten, but another choice of orbitals often changes a share by 10 to 60% of itself, and typically moves a centre by 0.1 eV, or by 0.3 for an early metal's d and 0.7 for a metal's p."}, "notes": ["Our DFT code projects the states on free atoms' orbitals, made orthogonal by Löwdin's method, and our own script averages over energy, so counts and shares are approximate.", "A shell's centre is the mean energy of the middle 80% of its filled states, over all its element's atoms, and its marks are the means around their 10% and 90% points. Its count includes its share of the bonds, so a formally empty shell has one too.", "Energies are from the Fermi level, and states are counted down to −12 eV, or −17 for Ge 4s, Ge 4p and P 3p. A shell may have gaps between its marks, so its centre is a mean and needn't be a level. Weight in a distant band can pull a mark far out, and the centre too.", "Densities of states are of both spins, and are converged to about 5%, except beside narrow peaks and in dips. Those at the Fermi level are averaged over about 0.1 eV, so beside a steep edge they take in its tail.", "The rest of the states lies in shells that aren't named, such as most elements' outer s, or in no orbital, as between the atoms. Most metals' empty p shells aren't projected on, so their neighbours' counts and shares take in part of that weight.", "The empty d shell of Sr is projected on for the shares, and not for the counts.", "The d shell of Sr is wide enough to take in part of the neighbours' states, so its weight at the Fermi level can be too high."], "values": {"filled_shells": {"Rh 4d": {"electrons_per_atom": 8.3, "centre_eV": -3.52, "lower_mark_eV": -5.8, "upper_mark_eV": -1.7}, "Ge 4s": {"electrons_per_atom": 1.6, "centre_eV": -9.12, "lower_mark_eV": -10.0, "upper_mark_eV": -3.0}, "Ge 4p": {"electrons_per_atom": 3.0, "centre_eV": -3.48, "lower_mark_eV": -5.5, "upper_mark_eV": -0.9}, "P 3p": {"electrons_per_atom": 3.7, "centre_eV": -4.68, "lower_mark_eV": -6.3, "upper_mark_eV": -1.3}}, "states_at_the_fermi_level_per_eV_per_atom": 0.39, "mean_states_per_eV_per_atom_in_ranges_from_the_fermi_level": {"−1.5 to 0 eV": 0.31, "−0.3 to 0 eV": 0.33, "0 to 0.3 eV": 0.42, "0 to 1.5 eV": 0.61}, "shares_at_the_fermi_level_percent": {"Rh 4d": 36, "Sr 4d": 20, "Ge 4p": 17, "P 3p": 13, "Ge 4s": 2, "the rest": 11}, "states_at_the_fermi_level_per_eV_per_atom_of_its_element": {"Sr 4d": 0.39, "Rh 4d": 0.35, "Ge 4s": 0.032, "Ge 4p": 0.33, "P 3p": 0.26}}, "structure": {"cell": {"a": 4.009, "c": 11.915}, "sites": [["Sr", "2a", 0, 0, 0], ["Rh", "4b", 0, 0.5, 0.2364], ["Ge", "2a", 0, 0, 0.3555], ["P", "2a", 0, 0, 0.6382]], "relaxed_in": "r²SCAN", "starting_structure": "a calculated one from the Open Quantum Materials Database"}, "ground_state": {"method": "r²SCAN", "program": "our DFT code", "energy_above_hull_meV_per_atom": 19, "magnetic_order": "none"}, "notes_on_the_results": {"notes": ["Within 1.5 eV of the Fermi level the density of states, per eV and atom and averaged over about 0.1 eV, is highest (0.96) at +0.55 eV. It stays above half of that from +0.28 to +1.18 eV. Within 1.5 eV of the Fermi level it is lowest (0.25) at −0.65 eV."]}, "run_times": {"this_property": ["Our DFT code, r²SCAN single point with density of states, 2 runs (5 atoms, 9×9×9 k-mesh, 17×17×17 k-mesh for the density of states): 55 to 56 s each on 4 vCPUs (AMD EPYC).", "Of these, the runs added for the analysis of the shells (methods run: r²SCAN) used 3.7 vCPU-minutes.", "Of these, the runs added for the analysis of the Fermi level (methods run: r²SCAN) used 3.7 vCPU-minutes.", "A calculation may also rest on runs that weren't added for it."]}}